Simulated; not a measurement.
{"formula": "Sc5Al3C4", "space_group": "P4/mbm", "property": "relaxed structure and formation energy", "method": {"name": "r²SCAN", "program": "dft", "known_error": "On alloys and other crystals with few anions or none in our tests, it missed measured formation enthalpies by 0.05 eV per atom and volumes by 1.5% on average. Its competing phases and elements may have used any of our builds. Put on one zero, their energies agreed within 0.13 meV per atom in nine of ten, but about one magnetic run in fifty ended in another state."}, "notes": ["A learned potential took the relaxation's first steps, and DFT finished it. No distortion of lower symmetry was looked for, except any that an order of spins or orbitals brings, so the crystal may be unstable against one.", "The hull is built from a list of measured and predicted phases of these elements, in the same method. Most of those were relaxed by a learned potential and then loosely by DFT, which in a few left the potential's cell as it was.", "In our tests the cohesive energies of 22 transition metals missed by 0.4 eV per atom on average, and a compound carries its elements' errors in proportion.", "The states at the Fermi level are averaged over about 0.1 eV.", "A label such as Sc1 counts that element's sites, in the structure's order.", "The formation energy is relative to hcp Sc (ferromagnetic in r²SCAN, unlike the real metal; the moments lower that metal by about 40 meV per Sc atom), fcc Al and graphite.", "Our list of phases has no other structure of this formula, so none was compared."], "values": {"formation_energy_eV_per_atom": -0.649, "energy_above_hull_meV_per_atom": 0, "cohesive_energy_eV_per_atom": 5.76, "band_gap_eV": 0.0, "states_at_fermi_level_per_eV_per_atom": 0.28, "unenhanced_sommerfeld_coefficient_mJ_per_K2_per_mol_of_atoms": 0.65, "density_g_per_cm3": 3.36, "volume_Å3_per_atom": 14.58, "magnetic_order": "none", "dimensions_of_bonding": 3, "is_polar": false, "nearest_neighbours_Å": {"Al–C": 2.01, "Sc–C": 2.27, "Sc–Al": 2.95}, "neighbours": {"Sc1": "6 C (2 at 2.31 and 4 at 2.45 Å), 2 Al at 2.95 Å and 10 Sc (8 at 3.21 and 2 at 3.31 Å) [ScC₆ octahedron, angles 85 to 95°]", "Sc2": "3 C (2 at 2.27 and 1 at 2.28 Å), 6 Al (2 at 2.99, 2 at 3.06 and 2 at 3.14 Å) and 7 Sc at 3.12 to 3.52 Å", "Al1": "8 Sc at 2.99 Å and 2 Al at 3.31 Å", "Al2": "3 C at 2.01 Å and 9 Sc (1 at 2.95, 4 at 3.06 and 4 at 3.14 Å)", "C1": "2 Al at 2.01 Å (111° apart) and 4 Sc (2 at 2.28 and 2 at 2.45 Å) [CAl₂Sc₄ octahedron, angles 82 to 111°]", "C2": "1 Al at 2.01 Å and 5 Sc (4 at 2.27 and 1 at 2.31 Å) [CAlSc₅ octahedron, angles 87 to 93°]"}, "lowest_mixture_of_other_formulas": [{"formula": "Sc2Al2C3", "space_group": "R-3m", "share_of_atoms": 0.583, "formation_energy_eV_per_atom": -0.597, "structure_is_from": "our own calculations"}, {"formula": "Sc3AlC", "space_group": "Pm-3m", "share_of_atoms": 0.417, "formation_energy_eV_per_atom": -0.695, "structure_is_from": "the Materials Project"}], "energy_above_that_mixture_meV_per_atom": -11}, "structure": {"cell": {"a": 10.289, "c": 3.305}, "sites": [["Sc", "2c", 0, 0.5, 0.5], ["Sc", "8i", 0.049, 0.2369, 0], ["Al", "2b", 0, 0, 0.5], ["Al", "4h", 0.2029, 0.7029, 0.5], ["C", "4g", 0.1244, 0.6244, 0], ["C", "4h", 0.3411, 0.8411, 0.5]], "relaxed_in": "r²SCAN", "before_relaxation": {"source": "a guess, made by putting other elements into another crystal's structure, and relaxing or resizing it with learned potentials", "space_group": "P4/mbm", "cell": {"a": 10.291, "c": 3.314}, "sites": [["Sc", "2c", 0, 0.5, 0.5], ["Sc", "8i", 0.049, 0.2375, 0], ["Al", "2b", 0, 0, 0.5], ["Al", "4h", 0.2024, 0.7024, 0.5], ["C", "4g", 0.1234, 0.6234, 0], ["C", "4h", 0.3403, 0.8403, 0.5]]}}, "notes_on_the_results": {"notes": ["Through its 6 C, Sc1 shares edges with 10 Sc and 2 Al, and corners with 6 Al. Through its 3 C, Sc2 shares edges with 3 Sc, and corners with 5 Sc (Sc–C–Sc 93 to 178°) and 4 Al. Through its 3 C, Al2 shares an edge with 1 Sc, and corners with 11 Sc and 2 Al (Al–C–Al 111°).", "The relaxed crystal is itself among the listed phases, one built by analogy with a form of Y₅Al₃C₄.", "No lower state came from starting with parallel spins."]}, "run_times": {"relaxation_and_ground_state": ["The learned potential PET-MAD, first guess at the structure, which DFT may not use (24 atoms): 13 s on 4 vCPUs (AMD EPYC).", "r²SCAN single point, 2 runs (24 atoms): 16 s (108 k-points, light settings) and 25 s (32 k-points, spin-polarised) on 4 vCPUs (AMD EPYC).", "r²SCAN single point, 3 runs (24 atoms): from 10 s to 11 s (both of those: 108 k-points, spin-polarised, light settings) on 16 vCPUs (AMD EPYC), summing to 32 s.", "r²SCAN relaxation (24 atoms, 108 k-points, 5 steps): 14 s on 16 vCPUs (AMD EPYC).", "r²SCAN single point with band energies (24 atoms, 126 k-points, bands at 96 k-points): 17 s on 16 vCPUs (AMD EPYC).", "Together these used 20 vCPU-minutes."]}}